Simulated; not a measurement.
{"formula": "BaCa2ZnSe4", "space_group": "Cmcm", "property": "band gap", "method": {"name": "HSE06, without phonons or spin–orbit coupling, but for the values that name the coupling", "program": "dft", "known_error": "In our tests on 150 semiconductors to which it gave 1 to 4 eV, HSE06 missed the measured gap by 0.3 eV on average, and was up to about 1 eV too narrow in ionic ones."}, "notes": ["HSE06's band edges were sought on its k-mesh, at points where the ground state's bands lie at or near their edges, and where its own levels pointed to a narrower gap. So a place that symmetry doesn't fix is usually taken from those bands, and is only rough.", "In our tests on 16 gaps under 4 eV, HSE06 with the coupling was 0.2 eV narrower than measured on average, and it can be 1 eV narrower in an ionic crystal.", "Coordinates of k are in the reciprocal axes of the conventional cell."], "values": {"band_gap_eV": 2.58, "gap_type": "indirect", "valence_top_at": "Γ", "conduction_bottom_at": "zone-boundary point k = (0, 1, 0)", "least_direct_gap_eV": 2.93, "least_direct_gap_at": "near k = (0, 0.78, 0)", "band_gap_with_spin_orbit_eV": 2.49}, "structure": {"cell": {"a": 4.196, "b": 14.193, "c": 14.485}, "sites": [["Ba", "4c", 0, 0.1139, 0.25], ["Ca", "8f", 0, 0.3706, 0.0529], ["Zn", "4c", 0, 0.8395, 0.25], ["Se", "4a", 0, 0, 0], ["Se", "4c", 0, 0.4365, 0.25], ["Se", "8f", 0, 0.265, 0.6184]], "relaxed_in": "r²SCAN+rVV10", "starting_structure": "a calculated one from the Alexandria database"}, "ground_state": {"method": "r²SCAN+rVV10", "program": "dft", "energy_above_hull_meV_per_atom": 35, "band_gap_eV": 2.11, "magnetic_order": "none"}, "notes_on_the_results": {"notes": ["The gap with spin–orbit coupling is HSE06's, less the 0.09 eV that the coupling takes from the gap in r²SCAN on this structure."]}, "run_times": {"this_property": ["HSE06 single point with band energies (16 atoms, 24 k-points, bands at 3 k-points): 27 s on 16 vCPUs (AMD EPYC).", "r²SCAN single point, 2 runs (16 atoms): 20 s (24 k-points) and 30 s (96 k-points) on 4 vCPUs (AMD EPYC).", "r²SCAN single point with band energies (16 atoms, 24 k-points, bands at 60 k-points): 16 s on 16 vCPUs (AMD EPYC).", "r²SCAN single point with band energies (16 atoms, 24 k-points, bands at 20 k-points): 22 s on 4 vCPUs (AMD EPYC).", "r²SCAN+SOC single point with band energies (16 atoms, 24 k-points, with a search for the band edges over many further k-points): 24 s on 16 vCPUs (AMD EPYC).", "Together these used 23 vCPU-minutes.", "Of these, the runs added for a study of the band edges with spin–orbit coupling (methods run: r²SCAN, r²SCAN+SOC) used 15 vCPU-minutes.", "A calculation may also rest on runs that weren't added for it."]}}